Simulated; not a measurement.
{"material": "amorphous C₆₄H₃₆ at 2.759 g/cm³", "family": "covalent amorphous films", "design": {"base": "C", "second": "H", "second_percent": 36, "third": null, "third_percent": 0, "fourth": null, "fourth_percent": 0, "packing": 105}, "nominal_atomic_percent": {"C": 64.0, "H": 36.0}, "method": "One cell of this glass, which learned potentials quenched from the melt and DFT then relaxed. One cell's values scatter about the glass's. Springs hindered gas molecules from forming while it was hot, and where there is Si they also hinder any O from bonding to C or H. The density is an input. So fast a quench leaves far more dangling bonds than a real film has, and the composition may really crystallise or unmix. VASP then calculated the cells in r²SCAN+rVV10 at one k-point, without spin. A cell counts as relaxed if no force is over 0.15 eV/Å. A learned potential proposes how the ions follow a strain or a field, and directions in which it slides are pinned. That can leave one cell's modulus a fifth too high. The moduli are Voigt's averages, an upper bound. Neighbours are counted within 0.4 Å of the sum of their covalent radii but not across four-membered rings, and their means are over the atoms other than hydrogen. The mean bond length averages each kind of bond's median, and leaves out bonds to hydrogen. The formation energy is from the elements' crystals and molecules, whose runs had their own cutoff and k-meshes, with no correction. The electrons' responses are plain r²SCAN's. The spectrum is of independent electrons on a finer mesh, with the empty bands raised by HSE06's shift. The index is at 633 nm, from ε∞ in a finite field, with that spectrum's dispersion. A defect's absorption can pull a cell's index below √ε∞.", "check_against_measurements": {"summary": "Against measurements on deposited films, at their measured densities, this method's mean error, and its root-mean-square error in a change, were: Young's modulus 15% high and 31% (9 cases, and 4 with no value); index 31% high and 76% (10 cases, and 7 with no value); dielectric constant κ 4% low and 23% (13 cases, and 1 with no value). Over amorphous materials of all sorts, they were 1% high and 2% for 50 bond lengths, and 1% high and 13% for 53 coordination numbers. The index did no better than predicting no change. No formation energy or thermal conductivity was compared.", "properties": {"Young's modulus": {"bar": "missed, with an error in a change of 31%, against a bar of 22% and 143% for predicting no change", "least_change_taken_as_resolved": "37%"}, "dielectric constant κ": {"bar": "missed, with an error in a change of 23%, against a bar of 15% and 40% for predicting no change", "least_change_taken_as_resolved": "27%"}, "mean bond length": {"bar": "missed, with an error in a change of 2.7% among films, against a bar of 2% and 22% for predicting no change", "least_change_taken_as_resolved": "4%"}, "mean coordination number": {"bar": "missed, with an error in a change of 13% (15% among films), against a bar of 10% and 69% for predicting no change", "least_change_taken_as_resolved": "17%"}}, "failed": {"refractive index": "an error in a change of 76%, against a bar of 3.5% and 18% for predicting no change"}}, "atoms_in_the_cell": {"C": 85, "H": 48}, "density_g_per_cm3": 2.759, "youngs_modulus_gpa": 549.814, "mean_coordination": 3.859, "mean_bond_length_angstrom": 1.499, "formation_energy_ev_per_atom": 0.326, "pressure_gpa": 35.159, "bulk_modulus_gpa": 328.068, "shear_modulus_gpa": 225.208, "hse06_gap_between_levels_at_gamma_ev": 0.715, "failures": ["It gave no response to a field. Its gap in r²SCAN is under 0.25 eV, which is too narrow for a finite field."], "structure_from_the_learned_potential": {"cubic_cell_side_angstrom": 8.634, "positions_angstrom": {"C": [[0.89, 0.595, 7.317], [3.684, 1.652, 5.67], [6.143, 7.066, 5.459], [2.446, 4.102, 8.286], [7.885, 3.104, 5.157], [1.849, 2.538, 4.244], [5.418, 1.74, 4.103], [2.144, 5.768, 3.577], [8.253, 1.305, 3.263], [5.272, 3.23, 6.257], [6.729, 8.191, 4.605], [3.303, 3.568, 0.777], [2.683, 5.573, 7.973], [1.401, 3.923, 4.192], [1.836, 0.209, 4.797], [0.133, 6.853, 4.433], [7.896, 3.261, 6.686], [1.767, 6.648, 8.447], [1.072, 3.493, 8.384], [4.255, 2.343, 3.244], [1.168, 1.553, 5.095], [7.488, 1.562, 8.547], [5.593, 0.136, 2.354], [1.334, 1.826, 6.556], [4.583, 6.031, 3.838], [2.128, 0.007, 3.355], [3.284, 0.263, 5.388], [2.18, 0.281, 8.061], [5.56, 0.242, 3.901], [0.56, 4.337, 1.988], [7.642, 7.511, 3.631], [3.29, 2.616, 4.503], [8.231, 5.618, 5.145], [1.862, 4.43, 2.79], [5.209, 1.886, 5.6], [3.257, 4.322, 2.042], [4.064, 4.082, 6.266], [7.629, 2.724, 0.843], [7.546, 0.545, 5.519], [0.127, 0.817, 8.581], [7.054, 6.947, 1.231], [3.343, 5.826, 1.794], [4.634, 4.572, 4.021], [2.293, 4.909, 4.805], [8.598, 4.248, 4.441], [7.947, 7.154, 7.055], [3.367, 6.438, 3.117], [6.763, 5.763, 5.117], [3.07, 3.505, 7.115], [4.524, 3.839, 2.771], [1.084, 7.935, 2.637], [0.295, 3.404, 0.86], [2.863, 2.13, 6.901], [7.593, 4.669, 7.285], [3.77, 1.499, 2.084], [6.951, 5.071, 2.668], [8.337, 1.634, 4.75], [0.971, 6.582, 3.285], [6.443, 1.134, 6.377], [3.06, 2.092, 0.929], [3.554, 4.094, 4.886], [4.695, 6.925, 5.02], [4.121, 5.952, 8.198], [5.889, 4.268, 1.969], [3.806, 7.92, 0.795], [4.265, 6.512, 0.91], [6.466, 7.32, 6.912], [0.011, 8.329, 6.37], [0.685, 3.084, 7.028], [5.984, 0.039, 7.339], [3.424, 7.946, 3.202], [8.391, 8.536, 2.874], [4.096, 0.05, 2.047], [6.979, 2.215, 7.298], [4.242, 8.221, 4.433], [6.523, 8.295, 1.282], [2.465, 7.862, 0.191], [6.457, 3.071, 1.384], [7.109, 6.435, 2.583], [2.946, 1.425, 8.207], [8.413, 5.733, 6.626], [0.944, 7.745, 5.365], [6.347, 0.54, 0.117], [5.685, 2.892, 7.602], [8.074, 4.209, 3.038]], "H": [[0.324, 1.864, 2.669], [4.314, 3.68, 0.439], [8.606, 8.463, 0.34], [6.297, 2.238, 3.765], [4.345, 6.713, 7.468], [4.949, 2.22, 8.022], [5.8, 1.181, 2.152], [1.239, 3.82, 6.423], [1.379, 7.903, 1.59], [3.29, 8.347, 6.328], [0.404, 5.268, 1.446], [6.651, 6.243, 0.52], [0.339, 6.061, 2.6], [1.982, 5.335, 5.73], [4.373, 5.084, 6.459], [6.278, 5.083, 5.759], [6.558, 4.932, 7.253], [2.583, 5.644, 6.909], [8.159, 7.198, 8.094], [8.117, 6.988, 0.95], [7.698, 3.216, 2.942], [4.806, 5.132, 8.064], [0.794, 5.567, 6.914], [6.003, 6.569, 7.519], [2.359, 6.041, 1.437], [1.001, 6.266, 0.485], [6.481, 5.447, 4.136], [7.678, 0.03, 1.853], [7.81, 4.663, 8.336], [6.891, 3.2, 4.791], [4.012, 6.621, 5.801], [5.517, 4.865, 1.146], [2.316, 0.966, 2.861], [4.902, 0.023, 7.267], [5.371, 6.387, 3.179], [5.659, 2.386, 1.191], [5.554, 4.213, 4.423], [0.764, 1.265, 0.695], [4.382, 8.399, 0.031], [1.221, 6.982, 7.6], [1.994, 2.055, 1.253], [1.731, 2.225, 3.223], [7.311, 1.617, 2.866], [5.242, 6.49, 1.313], [1.626, 7.078, 5.885], [5.779, 3.751, 8.229], [6.052, 3.799, 5.838], [5.469, 1.116, 0.372]]}}, "structure_relaxed_by_dft": {"cubic_cell_side_angstrom": 8.634, "positions_angstrom": {"C": [[0.88, 0.6, 7.327], [3.706, 1.661, 5.656], [6.144, 7.069, 5.467], [2.441, 4.107, 8.271], [7.894, 3.094, 5.167], [1.858, 2.53, 4.248], [5.434, 1.751, 4.079], [2.157, 5.764, 3.591], [8.278, 1.307, 3.282], [5.282, 3.244, 6.25], [6.742, 8.191, 4.597], [3.295, 3.559, 0.766], [2.67, 5.584, 7.97], [1.409, 3.917, 4.196], [1.855, 0.198, 4.824], [0.143, 6.852, 4.446], [7.886, 3.254, 6.698], [1.734, 6.643, 8.462], [1.071, 3.504, 8.379], [4.257, 2.354, 3.237], [1.192, 1.551, 5.112], [7.459, 1.545, 8.563], [5.641, 0.174, 2.34], [1.35, 1.841, 6.574], [4.596, 6.037, 3.842], [2.129, 8.631, 3.376], [3.308, 0.267, 5.396], [2.165, 0.269, 8.037], [5.577, 0.25, 3.889], [0.566, 4.321, 1.997], [7.66, 7.507, 3.627], [3.308, 2.612, 4.483], [8.235, 5.619, 5.16], [1.88, 4.423, 2.798], [5.233, 1.903, 5.581], [3.265, 4.32, 2.033], [4.082, 4.097, 6.254], [7.62, 2.712, 0.849], [7.555, 0.536, 5.519], [0.111, 0.809, 8.585], [6.976, 6.94, 1.228], [3.34, 5.831, 1.791], [4.644, 4.572, 4.009], [2.303, 4.901, 4.815], [8.601, 4.246, 4.45], [7.933, 7.155, 7.065], [3.381, 6.443, 3.118], [6.763, 5.769, 5.118], [3.079, 3.505, 7.1], [4.528, 3.846, 2.753], [1.114, 7.908, 2.65], [0.303, 3.391, 0.856], [2.9, 2.132, 6.879], [7.588, 4.668, 7.301], [3.778, 1.501, 2.053], [6.976, 5.062, 2.606], [8.359, 1.631, 4.763], [0.983, 6.57, 3.304], [6.44, 1.134, 6.369], [3.02, 2.093, 0.92], [3.568, 4.088, 4.878], [4.694, 6.93, 5.029], [4.11, 5.963, 8.2], [5.884, 4.27, 1.926], [3.784, 7.938, 0.784], [4.248, 6.531, 0.903], [6.456, 7.327, 6.911], [0.008, 8.329, 6.378], [0.68, 3.095, 7.022], [5.964, 0.041, 7.321], [3.443, 7.965, 3.201], [8.41, 8.529, 2.83], [4.062, 0.082, 2.034], [6.965, 2.21, 7.307], [4.265, 8.231, 4.427], [6.357, 8.233, 1.216], [2.455, 7.859, 0.155], [6.442, 3.068, 1.358], [7.1, 6.434, 2.578], [2.991, 1.41, 8.202], [8.405, 5.738, 6.644], [0.956, 7.737, 5.392], [6.3, 0.528, 0.105], [5.676, 2.895, 7.601], [8.066, 4.2, 3.052]], "H": [[0.321, 1.889, 2.672], [4.31, 3.633, 0.427], [8.59, 8.445, 0.321], [6.315, 2.247, 3.729], [4.344, 6.712, 7.462], [4.928, 2.223, 8.0], [5.869, 1.197, 2.144], [1.153, 3.855, 6.403], [1.4, 7.878, 1.607], [3.332, 8.373, 6.348], [0.404, 5.256, 1.463], [6.699, 6.177, 0.505], [0.336, 6.057, 2.633], [1.991, 5.309, 5.749], [4.386, 5.097, 6.46], [6.277, 5.095, 5.767], [6.552, 4.936, 7.28], [2.583, 5.684, 6.904], [8.123, 7.212, 8.111], [8.053, 7.044, 1.006], [7.704, 3.204, 2.946], [4.784, 5.133, 8.083], [0.782, 5.579, 6.948], [5.991, 6.583, 7.526], [2.35, 6.041, 1.447], [0.995, 6.27, 0.542], [6.47, 5.489, 4.154], [7.939, 8.634, 1.863], [7.819, 4.656, 8.352], [6.902, 3.179, 4.79], [3.991, 6.643, 5.803], [5.493, 4.841, 1.092], [2.237, 0.946, 2.892], [4.88, 0.014, 7.241], [5.394, 6.379, 3.183], [5.643, 2.38, 1.158], [5.568, 4.207, 4.392], [0.748, 1.24, 0.706], [4.347, 8.435, 0.02], [1.161, 6.971, 7.636], [1.973, 2.067, 1.315], [1.716, 2.213, 3.236], [7.324, 1.58, 2.893], [5.222, 6.498, 1.306], [1.626, 7.063, 5.926], [5.774, 3.757, 8.223], [6.058, 3.822, 5.844], [5.403, 1.103, 0.345]]}}, "run_times": ["melt and quenches on learned NEPs in LAMMPS, and an anneal on PET-MAD-S 1.6, 6 runs (133 to 134 atoms): 10,232 to 16,653 s each on 4 vCPUs (AMD EPYC).", "r²SCAN+rVV10 relaxation in VASP, 6 runs (133 to 134 atoms): 186 to 2,635 s each on 16 vCPUs (AMD EPYC, Intel Xeon).", "r²SCAN response to a field in VASP, 2 runs (133 to 134 atoms): 786 to 960 s each on 16 vCPUs (AMD EPYC).", "r²SCAN+rVV10 force constants in VASP, 2 runs (133 to 134 atoms): 877 to 886 s each on 16 vCPUs (AMD EPYC).", "r²SCAN+rVV10 elastic constants in VASP, with no result: 566 s on 16 vCPUs (AMD EPYC).", "HSE06 levels in VASP, 4 runs (133 to 134 atoms): 57 to 83 s each on 16 vCPUs (AMD EPYC).", "r²SCAN optical spectrum in VASP, 4 runs (133 to 134 atoms): 210 to 299 s each on 16 vCPUs (AMD EPYC).", "r²SCAN+rVV10 elastic constants in VASP, 4 runs (133 to 134 atoms): 580 to 1,038 s each on 16 vCPUs (AMD EPYC).", "r²SCAN response to a field in VASP, with no result, 2 runs: 45 to 212 s each on 16 vCPUs (AMD EPYC)."]}